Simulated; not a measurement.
{"material": "amorphous B₀.₇La₀.₃O₁.₅ on monolayer WSe₂", "family": "amorphous insulators on monolayer channels", "design": {"channel": "WSe2", "host": "B", "guest": "La", "share": 0.3, "nitrogen": 0}, "what": "one periodic stack of amorphous B₀.₇La₀.₃O₁.₅ and monolayer WSe₂, with two interfaces", "formula": "La16W12B38H8O85Se24", "method": "A stack is periodic, with one perfect trigonal prismatic sheet of 12 formula units between the two faces of a film of the insulator. The film was melted and quenched alone by the learned potential PET-MAD, with every mass set to 25 u, and four hydrogens on each face, which extra anions balance (two H₂O in an oxide). Restraints kept it within 21 Å, the anions apart, and each hydrogen on an anion near its face. That potential, with D3's dispersion, laid the sheet on the film and set the stack's height. Then r²SCAN+rVV10 relaxed its atoms for up to about eight steps at Γ, and r²SCAN at one other k-point lined up the sheet and the film's middle by the potentials at their atoms. The insulator's edges are medians over 6 cells of the glass alone, which PET-MAD quenched and r²SCAN relaxed. They are from PBE0 with 1/ε∞ of exact exchange, in one snapshot of PET-MAD's zero-point and 300 K vibrations. The sheet is cut from the 2H crystal, as r²SCAN+rVV10 relaxes that. Its edges are the free sheet's in HSE06, each moved as spin–orbit coupling moves r²SCAN's. The code is our DFT code, but for the crystal, the spin–orbit shifts and the glass's ε∞, which are VASP's.", "check_against_measurements": {"summary": "This method failed its check, against 20 barriers for holes by photoemission on MoS₂ and WS₂ of one or more layers. A change of insulator was 1.31 eV off (root mean square), where 0.5 was allowed and predicting no change gives 1.28. The values were 1.0 eV off, and the worst, one each of TiO₂ and ZnO, 2.5 eV. Three changes of channel on silica were 0.95 eV off, against 0.57. Six conduction edges by internal photoemission were from 0.4 eV too low to 1.4 eV too high. These figures are from before hydrogen was tethered to the anions in the melt. The channel's gap, which the barrier for electrons subtracts, is unchecked, as are the density, the permittivity and the bonds.", "properties": {}}, "caveats": ["The barriers rest on the dipoles of the film's faces, which the potential and the assumed amount of hydrogen set, and the standard errors leave that out. The potential feels no long-range field, and nothing keeps a film unpolarised. So a stack's barriers are for the film's middle, between faces whose own can differ by 2 eV. An insulator that is grown on a sheet may meet it quite differently, and its screening of the sheet's gap isn't included.", "A stack has a gap if r²SCAN gives it over 0.3 eV at its one k-point. The others are averaged in, and the mean is unsound if they are the majority.", "By our own rule, a cell is partly crystallised if its cations' strongest Bragg peak is over half a perfect crystal's. Glassy ones have 0.15 to 0.4 of it, and some lie between.", "The hybrid's gaps of these glasses can miss those of real films by about 2 eV either way. Silica's is 9.9 eV against a measured 8.9 (Afanas'ev and Stesmans, 2000).", "The quick quench leaves defects in some films, such as molecules of water, or silicon with under four anions."], "this_stack": {"electron_barrier_ev": 3.268, "hole_barrier_ev": 2.563, "r2scan_gap_at_one_k_point_ev": 2.275}, "mean_of_all_stacks": {"electron_barrier_ev": 2.69, "hole_barrier_ev": 3.142, "percent_with_a_gap": 100.0}, "partly_crystallised": false, "strongest_bragg_peak_of_the_cations": 0.157, "closest_pair_across_without_hydrogen": {"atoms": "Se–O", "angstrom": 3.06}, "hydrogens_on_no_anion": 0, "oxygens_with_two_or_more_hydrogens": 0, "quench_ps": 15.6, "structure_from_learned_potential": {"lattice_angstrom": [[11.424, 0.0, 0.0], [-5.712, 9.894, 0.0], [0.0, 0.0, 27.775]], "sites_fractional": [["W", 0.1664, 0.6614, 0.0552], ["Se", 0.8333, 0.328, 0.9964], ["Se", 0.833, 0.3283, 0.1159], ["W", 0.3339, 0.9942, 0.0544], ["Se", 0.9992, 0.6603, 0.9952], ["Se", 0.0002, 0.6616, 0.1154], ["W", 0.1666, 0.1626, 0.0548], ["Se", 0.8319, 0.8275, 0.9963], ["Se", 0.8335, 0.8278, 0.1158], ["W", 0.3333, 0.4949, 0.0554], ["Se", 0.9984, 0.1613, 0.9957], ["Se", 0.0011, 0.1618, 0.1155], ["W", 0.4994, 0.8278, 0.0558], ["Se", 0.1662, 0.4942, 0.9955], ["Se", 0.1669, 0.4953, 0.1154], ["W", 0.5001, 0.3284, 0.0549], ["Se", 0.1647, 0.9936, 0.9953], ["Se", 0.1669, 0.9948, 0.1133], ["W", 0.666, 0.6609, 0.0559], ["Se", 0.3336, 0.3288, 0.995], ["Se", 0.3331, 0.3275, 0.1149], ["W", 0.833, 0.9946, 0.0562], ["Se", 0.5005, 0.662, 0.9957], ["Se", 0.4993, 0.6612, 0.1158], ["W", 0.6664, 0.1614, 0.0559], ["Se", 0.3338, 0.8273, 0.9947], ["Se", 0.3325, 0.8287, 0.115], ["W", 0.8331, 0.4949, 0.0557], ["Se", 0.5011, 0.1615, 0.9948], ["Se", 0.4983, 0.1609, 0.1149], ["W", 0.9983, 0.826, 0.0552], ["Se", 0.6673, 0.4956, 0.9953], ["Se", 0.6656, 0.4939, 0.1155], ["W", 0.9999, 0.3283, 0.0559], ["Se", 0.6668, 0.9946, 0.9967], ["Se", 0.6659, 0.9947, 0.116], ["B", 0.0968, 0.2668, 0.526], ["B", 0.3443, 0.346, 0.6338], ["O", 0.8187, 0.4815, 0.312], ["O", 0.8949, 0.9149, 0.4425], ["B", 0.2768, 0.7479, 0.3155], ["B", 0.6979, 0.1257, 0.7542], ["B", 0.4738, 0.9575, 0.6083], ["O", 0.7814, 0.5243, 0.7892], ["B", 0.5622, 0.4647, 0.6684], ["O", 0.4291, 0.4373, 0.6689], ["B", 0.41, 0.3081, 0.7819], ["B", 0.7779, 0.3936, 0.8744], ["O", 0.9562, 0.1126, 0.3929], ["O", 0.1005, 0.9377, 0.7878], ["O", 0.3559, 0.0825, 0.2715], ["O", 0.5907, 0.2825, 0.4774], ["O", 0.1569, 0.07, 0.3047], ["O", 0.3793, 0.743, 0.3354], ["B", 0.545, 0.3619, 0.8533], ["O", 0.7449, 0.72, 0.8462], ["O", 0.9153, 0.4978, 0.6654], ["O", 0.957, 0.8522, 0.6612], ["B", 0.8708, 0.7774, 0.3671], ["La", 0.8129, 0.6178, 0.6167], ["O", 0.778, 0.0774, 0.7714], ["La", 0.611, 0.8775, 0.3414], ["O", 0.8457, 0.5432, 0.4743], ["O", 0.2231, 0.0757, 0.565], ["B", 0.3163, 0.5763, 0.5391], ["O", 0.6917, 0.1333, 0.5384], ["O", 0.6343, 0.325, 0.8717], ["O", 0.463, 0.6796, 0.777], ["O", 0.0533, 0.4279, 0.3533], ["B", 0.2409, 0.9959, 0.5342], ["O", 0.0161, 0.1789, 0.7863], ["La", 0.6331, 0.4918, 0.4422], ["O", 0.5017, 0.933, 0.4334], ["B", 0.1346, 0.5049, 0.318], ["O", 0.5035, 0.867, 0.6009], ["O", 0.9346, 0.3329, 0.4423], ["B", 0.5545, 0.8652, 0.4561], ["B", 0.9998, 0.4436, 0.4702], ["B", 0.8734, 0.589, 0.824], ["B", 0.9892, 0.4528, 0.6924], ["O", 0.8719, 0.0861, 0.8501], ["O", 0.3608, 0.0199, 0.5154], ["O", 0.1653, 0.7988, 0.4077], ["O", 0.8554, 0.5299, 0.8691], ["O", 0.1089, 0.4709, 0.6727], ["O", 0.6832, 0.1141, 0.3591], ["O", 0.0025, 0.8006, 0.3586], ["B", 0.7522, 0.1037, 0.5741], ["O", 0.202, 0.4612, 0.2891], ["O", 0.959, 0.0997, 0.6841], ["O", 0.2526, 0.2359, 0.3662], ["O", 0.434, 0.2593, 0.8287], ["B", 0.2231, 0.0577, 0.2671], ["O", 0.6017, 0.3787, 0.6498], ["La", 0.6412, 0.7939, 0.5569], ["O", 0.5206, 0.3929, 0.7579], ["O", 0.3993, 0.4488, 0.4347], ["O", 0.8511, 0.8883, 0.3601], ["O", 0.5109, 0.0192, 0.3026], ["O", 0.9474, 0.8922, 0.8815], ["O", 0.1039, 0.5608, 0.4537], ["La", 0.6515, 0.6378, 0.7693], ["B", 0.7515, 0.0075, 0.876], ["O", 0.6776, 0.885, 0.4368], ["B", 0.7207, 0.0872, 0.6646], ["B", 0.2054, 0.1112, 0.3513], ["O", 0.9342, 0.7562, 0.7405], ["La", 0.7199, 0.3744, 0.7218], ["O", 0.7102, 0.7283, 0.4845], ["O", 0.4811, 0.4688, 0.5141], ["O", 0.6874, 0.1403, 0.7041], ["O", 0.7694, 0.4501, 0.556], ["O", 0.4073, 0.579, 0.5719], ["B", 0.7626, 0.8355, 0.4559], ["O", 0.2936, 0.5024, 0.4971], ["O", 0.7358, 0.8882, 0.8929], ["B", 0.9174, 0.8368, 0.7065], ["O", 0.452, 0.0528, 0.6169], ["B", 0.1274, 0.876, 0.3829], ["B", 0.8887, 0.1202, 0.8019], ["B", 0.4767, 0.4986, 0.5663], ["B", 0.6124, 0.1348, 0.3253], ["O", 0.022, 0.6862, 0.5746], ["O", 0.7257, 0.3777, 0.3856], ["O", 0.8141, 0.0274, 0.5711], ["O", 0.2186, 0.2505, 0.6467], ["B", 0.8452, 0.4793, 0.5153], ["B", 0.0115, 0.8056, 0.7821], ["B", 0.908, 0.9837, 0.3986], ["O", 0.548, 0.4807, 0.8579], ["O", 0.0754, 0.2976, 0.5678], ["La", 0.1436, 0.3226, 0.406], ["O", 0.6617, 0.0488, 0.8826], ["O", 0.4948, 0.7886, 0.4953], ["La", 0.2816, 0.797, 0.4783], ["O", 0.2012, 0.0124, 0.3823], ["B", 0.4355, 0.7675, 0.7916], ["La", 0.1336, 0.3042, 0.7165], ["O", 0.3956, 0.3633, 0.5879], ["La", 0.9728, 0.5745, 0.3875], ["O", 0.7775, 0.6553, 0.3818], ["O", 0.1475, 0.633, 0.3123], ["O", 0.838, 0.32, 0.8814], ["O", 0.9272, 0.8274, 0.5637], ["O", 0.6346, 0.2586, 0.3107], ["O", 0.2777, 0.8594, 0.2951], ["O", 0.9367, 0.3776, 0.7325], ["B", 0.382, 0.9878, 0.2895], ["O", 0.6496, 0.8353, 0.27], ["O", 0.4106, 0.8571, 0.8064], ["O", 0.9882, 0.7154, 0.8192], ["O", 0.129, 0.8674, 0.5202], ["O", 0.2823, 0.0337, 0.8825], ["O", 0.7455, 0.1526, 0.6223], ["La", 0.6946, 0.1797, 0.445], ["B", 0.7215, 0.369, 0.3374], ["O", 0.6656, 0.5801, 0.6903], ["O", 0.2439, 0.6377, 0.5477], ["B", 0.3898, 0.4704, 0.4812], ["O", 0.7222, 0.9689, 0.6744], ["La", 0.5269, 0.2358, 0.5568], ["B", 0.8066, 0.8299, 0.8734], ["O", 0.8322, 0.8837, 0.7237], ["O", 0.9424, 0.434, 0.5166], ["O", 0.2788, 0.26, 0.7724], ["O", 0.6322, 0.1721, 0.7812], ["La", 0.0543, 0.5027, 0.5927], ["La", 0.4884, 0.0633, 0.8492], ["O", 0.6104, 0.5832, 0.5848], ["La", 0.033, 0.0522, 0.6038], ["B", 0.84, 0.9894, 0.6954], ["O", 0.1126, 0.2217, 0.4872], ["B", 0.0221, 0.793, 0.5522], ["La", 0.1465, 0.1061, 0.8359], ["O", 0.1598, 0.0236, 0.2236], ["H", 0.2726, 0.5318, 0.2704], ["H", 0.2139, 0.0132, 0.1993], ["H", 0.6934, 0.819, 0.2436], ["H", 0.8202, 0.4655, 0.2781], ["H", 0.9738, 0.8269, 0.8711], ["H", 0.2425, 0.9865, 0.9124], ["H", 0.6308, 0.5626, 0.8685], ["H", 0.7763, 0.2225, 0.8848]]}, "structure_after_r2scan": {"lattice_angstrom": [[11.424, 0.0, 0.0], [-5.712, 9.894, 0.0], [0.0, 0.0, 27.775]], "sites_fractional": [["W", 0.1279, 0.5917, 0.0524], ["Se", 0.794, 0.257, 0.9936], ["Se", 0.7952, 0.2585, 0.1133], ["W", 0.2949, 0.9249, 0.052], ["Se", 0.9612, 0.5906, 0.9922], ["Se", 0.9616, 0.5919, 0.1127], ["W", 0.128, 0.0915, 0.0518], ["Se", 0.7938, 0.7581, 0.9923], ["Se", 0.7948, 0.7582, 0.1125], ["W", 0.2949, 0.4253, 0.0522], ["Se", 0.9609, 0.0924, 0.9923], ["Se", 0.9624, 0.0913, 0.1127], ["W", 0.4613, 0.7581, 0.053], ["Se", 0.1275, 0.4247, 0.9923], ["Se", 0.1289, 0.4256, 0.1127], ["W", 0.4613, 0.2583, 0.0518], ["Se", 0.1277, 0.9239, 0.9919], ["Se", 0.1275, 0.9241, 0.1116], ["W", 0.6276, 0.5918, 0.0525], ["Se", 0.2946, 0.2588, 0.9916], ["Se", 0.2948, 0.2581, 0.1119], ["W", 0.7946, 0.9252, 0.0525], ["Se", 0.4616, 0.5926, 0.9922], ["Se", 0.461, 0.591, 0.1128], ["W", 0.6278, 0.091, 0.0534], ["Se", 0.2952, 0.7578, 0.9923], ["Se", 0.2943, 0.7589, 0.1127], ["W", 0.7951, 0.425, 0.0528], ["Se", 0.4633, 0.0916, 0.992], ["Se", 0.46, 0.0917, 0.1125], ["W", 0.9608, 0.7572, 0.052], ["Se", 0.6291, 0.426, 0.9924], ["Se", 0.6272, 0.4245, 0.1124], ["W", 0.9619, 0.2583, 0.0529], ["Se", 0.6269, 0.9249, 0.9933], ["Se", 0.6283, 0.9244, 0.1134], ["B", 0.093, 0.274, 0.5277], ["B", 0.3588, 0.3588, 0.6363], ["O", 0.819, 0.4897, 0.3093], ["O", 0.8935, 0.9137, 0.4414], ["B", 0.2918, 0.7556, 0.3127], ["B", 0.7151, 0.157, 0.7541], ["B", 0.478, 0.9672, 0.6105], ["O", 0.803, 0.5669, 0.7927], ["B", 0.5745, 0.4893, 0.6721], ["O", 0.4388, 0.4551, 0.6712], ["B", 0.4292, 0.3492, 0.7893], ["B", 0.8077, 0.4372, 0.8779], ["O", 0.9458, 0.1164, 0.3962], ["O", 0.1024, 0.9823, 0.7906], ["O", 0.3581, 0.0845, 0.2664], ["O", 0.6022, 0.2912, 0.4778], ["O", 0.1444, 0.0277, 0.3008], ["O", 0.396, 0.7566, 0.3339], ["B", 0.575, 0.4059, 0.8576], ["O", 0.7673, 0.7678, 0.8458], ["O", 0.9264, 0.5201, 0.6665], ["O", 0.9594, 0.8679, 0.6607], ["B", 0.8385, 0.7711, 0.3682], ["La", 0.8224, 0.6333, 0.6169], ["O", 0.7904, 0.1048, 0.773], ["La", 0.6246, 0.8939, 0.343], ["O", 0.8527, 0.5508, 0.4753], ["O", 0.2335, 0.0889, 0.5629], ["B", 0.3184, 0.5737, 0.5389], ["O", 0.6965, 0.1362, 0.5384], ["O", 0.6649, 0.3665, 0.8735], ["O", 0.476, 0.7088, 0.7829], ["O", 0.0836, 0.4267, 0.347], ["B", 0.2487, 0.0057, 0.5327], ["O", 0.0312, 0.215, 0.7862], ["La", 0.6439, 0.5065, 0.4426], ["O", 0.501, 0.9375, 0.4327], ["B", 0.1703, 0.5126, 0.3143], ["O", 0.5048, 0.874, 0.6041], ["O", 0.94, 0.3509, 0.435], ["B", 0.5547, 0.8727, 0.4568], ["B", 0.0073, 0.4505, 0.4677], ["B", 0.8961, 0.633, 0.827], ["B", 0.9996, 0.4743, 0.6938], ["O", 0.8918, 0.1197, 0.8507], ["O", 0.3683, 0.0257, 0.5149], ["O", 0.1554, 0.7916, 0.404], ["O", 0.8835, 0.5734, 0.8716], ["O", 0.1122, 0.4799, 0.6724], ["O", 0.6864, 0.1314, 0.3597], ["O", 0.955, 0.7581, 0.3707], ["B", 0.7605, 0.1141, 0.5749], ["O", 0.2536, 0.4839, 0.288], ["O", 0.9718, 0.1229, 0.6843], ["O", 0.2273, 0.2102, 0.357], ["O", 0.4598, 0.3034, 0.8354], ["B", 0.2266, 0.0619, 0.2625], ["O", 0.6182, 0.405, 0.6556], ["La", 0.6405, 0.8045, 0.5576], ["O", 0.5376, 0.4313, 0.7634], ["O", 0.3945, 0.4245, 0.4379], ["O", 0.8608, 0.902, 0.3582], ["O", 0.5141, 0.031, 0.3036], ["O", 0.9667, 0.9262, 0.8867], ["O", 0.1177, 0.5655, 0.4533], ["La", 0.6678, 0.6748, 0.7709], ["B", 0.7736, 0.047, 0.8787], ["O", 0.6825, 0.8994, 0.4402], ["B", 0.7369, 0.1158, 0.6653], ["B", 0.1729, 0.0801, 0.3473], ["O", 0.959, 0.7927, 0.7418], ["La", 0.7395, 0.4107, 0.7268], ["O", 0.709, 0.7349, 0.4856], ["O", 0.4893, 0.4698, 0.5158], ["O", 0.7098, 0.1758, 0.7043], ["O", 0.786, 0.4587, 0.5579], ["O", 0.4136, 0.5841, 0.5714], ["B", 0.7628, 0.8423, 0.4569], ["O", 0.2961, 0.4939, 0.4983], ["O", 0.7591, 0.9292, 0.8968], ["B", 0.9296, 0.8614, 0.7071], ["O", 0.4587, 0.0646, 0.6181], ["B", 0.088, 0.8513, 0.3863], ["B", 0.9039, 0.1523, 0.802], ["B", 0.487, 0.5076, 0.5672], ["B", 0.6107, 0.1483, 0.3267], ["O", 0.0303, 0.6972, 0.573], ["O", 0.7368, 0.4, 0.3849], ["O", 0.8201, 0.0351, 0.5739], ["O", 0.2339, 0.2603, 0.6491], ["B", 0.8536, 0.4845, 0.5151], ["B", 0.0262, 0.8489, 0.7845], ["B", 0.9094, 0.9884, 0.3989], ["O", 0.5798, 0.5252, 0.8635], ["O", 0.0825, 0.3077, 0.5706], ["La", 0.15, 0.3127, 0.4049], ["O", 0.6888, 0.0937, 0.8863], ["O", 0.4924, 0.7933, 0.4954], ["La", 0.2802, 0.8002, 0.4771], ["O", 0.1399, 0.987, 0.3845], ["B", 0.4542, 0.7989, 0.7989], ["La", 0.1525, 0.3262, 0.7161], ["O", 0.4113, 0.374, 0.5908], ["La", 0.9906, 0.5572, 0.3819], ["O", 0.7167, 0.6683, 0.3772], ["O", 0.1675, 0.6342, 0.3091], ["O", 0.8685, 0.3654, 0.8875], ["O", 0.9377, 0.8412, 0.5638], ["O", 0.6251, 0.2706, 0.3135], ["O", 0.2867, 0.8625, 0.291], ["O", 0.9524, 0.4131, 0.7367], ["B", 0.3865, 0.9938, 0.2872], ["O", 0.673, 0.8706, 0.2699], ["O", 0.4343, 0.8905, 0.815], ["O", 0.0077, 0.7615, 0.8225], ["O", 0.1356, 0.8786, 0.5185], ["O", 0.292, 0.0565, 0.8778], ["O", 0.7602, 0.1743, 0.6215], ["La", 0.7029, 0.1867, 0.4463], ["B", 0.7209, 0.384, 0.337], ["O", 0.6757, 0.6091, 0.6922], ["O", 0.244, 0.6335, 0.5464], ["B", 0.391, 0.4588, 0.4835], ["O", 0.7335, 0.9961, 0.6768], ["La", 0.5309, 0.242, 0.5555], ["B", 0.8283, 0.8711, 0.8759], ["O", 0.8446, 0.909, 0.7245], ["O", 0.9464, 0.4324, 0.5135], ["O", 0.2977, 0.3031, 0.7814], ["O", 0.6478, 0.2024, 0.7813], ["La", 0.051, 0.5074, 0.5919], ["La", 0.5116, 0.1046, 0.8513], ["O", 0.6205, 0.5977, 0.5848], ["La", 0.044, 0.0646, 0.6039], ["B", 0.8522, 0.0144, 0.696], ["O", 0.0946, 0.2206, 0.4889], ["B", 0.0298, 0.8046, 0.5511], ["La", 0.1537, 0.1463, 0.8419], ["O", 0.1806, 0.0729, 0.2182], ["H", 0.3273, 0.5622, 0.2732], ["H", 0.2478, 0.0901, 0.1942], ["H", 0.7439, 0.8733, 0.2505], ["H", 0.8096, 0.4722, 0.2753], ["H", 0.993, 0.864, 0.8725], ["H", 0.2349, 0.9704, 0.8932], ["H", 0.6641, 0.6077, 0.872], ["H", 0.8055, 0.2677, 0.8901]]}, "definitions": "The barrier for holes is the channel's valence edge less the insulator's, and that for electrons is the insulator's conduction edge less the channel's. By our own rule, the glass's valence edge passes over one filled level for every 20 anions, which in oxides usually puts it 0.2 to 0.7 eV under the highest, and with nitrogen can put it further. Its conduction edge passes over up to as many empty levels that are spread over fewer than ten atoms.", "run_times": ["r²SCAN and HSE06 on the channel in our DFT code, 2 runs (3 to 12 atoms): 24 to 45 s each on 16 vCPUs (AMD EPYC, Intel Xeon).", "melt, quench and vibrations of the glass with PET-MAD, 6 runs (115 atoms): 2,564 to 2,788 s each on 4 vCPUs (AMD EPYC).", "r²SCAN relaxation of the glass in our DFT code, 6 runs (115 atoms): 233 to 749 s each on 16 vCPUs (AMD EPYC).", "levels of the glass in our DFT code, once with HSE06 and twice with dielectric-dependent PBE0, 6 runs (115 atoms): 263 to 948 s each on 16 vCPUs (AMD EPYC, Intel Xeon).", "melt and quench of the film with PET-MAD, 16 runs (147 atoms): 2,411 to 3,089 s each on 4 vCPUs (AMD EPYC).", "relaxation of the sheet on the film with PET-MAD and D3, 16 runs (183 atoms): 415 to 739 s each on 4 vCPUs (AMD EPYC).", "r²SCAN+rVV10 relaxation of the stack in our DFT code, 16 runs (183 atoms): 76 to 324 s each on 16 vCPUs (AMD EPYC, Intel Xeon)."]}